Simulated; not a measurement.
{"formula": "PbHg2F8", "space_group": "I-42m", "property": "relaxed structure and formation energy", "method": {"name": "r²SCAN", "program": "dft", "known_error": "On oxides and halides in our tests, it missed measured formation enthalpies by 0.07 eV per atom and volumes by 1% on average. Its competing phases and elements may have used any of our builds. Put on one zero, their energies agreed within 0.13 meV per atom in nine of ten, but about one magnetic run in fifty ended in another state."}, "notes": ["A learned potential took the relaxation's first steps, and DFT finished it. No distortion of lower symmetry was looked for, except any that an order of spins or orbitals brings, so the crystal may be unstable against one.", "The values with spin–orbit coupling rest on a further run, with no atom moved. All the others leave it out. In our tests on four compounds of Pb, formation energies lay 0.12 eV per atom below measured enthalpies on average without the coupling, and 0.03 below with it.", "The hull is built from a list of measured and predicted phases of these elements, in the same method. Most of those were relaxed by a learned potential and then loosely by DFT, which in a few left the potential's cell as it was.", "Without spin–orbit coupling, which lowers free atoms of Tl, Pb, Bi and Po, the cohesive energy is too high.", "A label such as F1 counts that element's sites, in the structure's order.", "The formation energy is relative to fcc Pb, solid Hg and F₂ molecules.", "Our list of phases has no other structure of this formula, so none was compared.", "With spin–orbit coupling a gap in r²SCAN is usually too narrow, so it needn't be nearer the real one than the gap without."], "values": {"formation_energy_eV_per_atom": -1.807, "energy_above_hull_meV_per_atom": 17, "cohesive_energy_eV_per_atom": 2.79, "band_gap_eV": 0.75, "gap_is_direct": false, "least_direct_gap_eV": 1.27, "density_g_per_cm3": 7.88, "volume_Å3_per_atom": 14.57, "magnetic_order": "none", "formation_energy_with_spin_orbit_eV_per_atom": -1.767, "band_gap_with_spin_orbit_eV": 0.63, "least_direct_gap_with_spin_orbit_eV": 1.09, "dimensions_of_bonding": 3, "is_polar": false, "nearest_neighbours_Å": {"Pb–F": 2.09, "Hg–F": 2.23}, "neighbours": {"Pb": "8 F (4 at 2.09 and 4 at 2.30 Å)", "Hg": "6 F (2 at 2.23, 2 at 2.28 and 2 at 2.41 Å) [HgF₆ octahedron, angles 72 to 103°]", "F1": "2 Hg at 2.28 and 2.41 Å and 1 Pb at 2.30 Å", "F2": "1 Pb at 2.09 Å and 1 Hg at 2.23 Å (Pb–F–Hg 159°)"}, "shortest_distances_of_other_pairs_Å": {"Pb–Hg": 3.72, "Hg–Hg": 3.97}, "lowest_mixture_of_other_formulas": [{"formula": "PbHgF6", "space_group": "R-3", "share_of_atoms": 0.727, "formation_energy_eV_per_atom": -1.902, "structure_is_from": "the Materials Project"}, {"formula": "HgF2", "space_group": "Fm-3m", "share_of_atoms": 0.273, "formation_energy_eV_per_atom": -1.614, "structure_is_from": "the Materials Project"}], "energy_above_that_mixture_meV_per_atom": 17}, "structure": {"cell": {"a": 5.299, "c": 11.413}, "sites": [["Pb", "2a", 0, 0, 0], ["Hg", "4e", 0, 0, 0.326], ["F", "8i", 0.1788, 0.1788, 0.1642], ["F", "8i", 0.2333, 0.2333, 0.4468]], "relaxed_in": "r²SCAN", "before_relaxation": {"source": "a calculated one, made by putting other elements into a structure from the Materials Project or the Crystallography Open Database and relaxing it with the learned potential PET-OMat", "space_group": "I-42m", "cell": {"a": 5.413, "c": 11.572}, "sites": [["Pb", "2a", 0, 0, 0], ["Hg", "4e", 0, 0, 0.3258], ["F", "8i", 0.1798, 0.1798, 0.1658], ["F", "8i", 0.2341, 0.2341, 0.4462]]}}, "notes_on_the_results": {"notes": ["Through its 8 F, Pb shares edges with 2 Hg, and corners with 8 Hg. Through its 6 F, Hg shares an edge with 1 Pb, and corners with 4 Pb and 4 Hg (Hg–F–Hg 123°).", "No moments survive from a start with parallel spins.", "The band gap is indirect, from a point near k = (0.52, 0, 0.04) to Γ. The least direct gap lies at Γ. Here k is in the reciprocal axes of the conventional cell.", "At its size, the gap in r²SCAN is typically 20 to 40% too narrow, by our tests, and can be under half the real one."]}, "run_times": {"relaxation_and_ground_state": ["The learned potential PET-MAD, first guess at the structure, which DFT may not use (11 atoms): 10 s on 4 vCPUs (AMD EPYC).", "r²SCAN single point, 4 runs (11 atoms): from 13 s (75 k-points) to 22 s (256 k-points) on 4 vCPUs (Intel Xeon), summing to 77 s.", "r²SCAN relaxation (11 atoms, 147 k-points, 5 steps): 32 s on 4 vCPUs (Intel Xeon).", "r²SCAN single point with band energies, 3 runs (11 atoms, 147 k-points): from 14 s (bands at 10 k-points) to 37 s (bands at 91 k-points) on 4 vCPUs (Intel Xeon), summing to 67 s.", "r²SCAN+SOC single point with band energies, 2 runs (11 atoms, 75 k-points): 15 s (bands at 11 k-points) and 18 s (with a search for the band edges over many further k-points) on 16 vCPUs (Intel Xeon).", "Together these used 21 vCPU-minutes."]}}